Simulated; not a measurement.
{"formula": "Y2Pt3GeSi4", "space_group": "P-4m2", "property": "orbital make-up of the electronic states", "method": {"name": "r²SCAN, with Löwdin's projections of the states", "program": "our DFT code", "known_error": "In our tests on 61 crystals, our DFT code and VASP agreed within 0.05 eV on a centre and 1 point on a share nine times in ten, but another choice of orbitals often changes a share by 10 to 60% of itself, and typically moves a centre by 0.1 eV, or by 0.3 for an early metal's d and 0.7 for a metal's p."}, "notes": ["Our DFT code projects the states on free atoms' orbitals, made orthogonal by Löwdin's method, and our own script averages over energy, so counts and shares are approximate.", "A shell's centre is the mean energy of the middle 80% of its filled states, over all its element's atoms, and its marks are the means around their 10% and 90% points. Its count includes its share of the bonds, so a formally empty shell has one too.", "Energies are from the Fermi level, and states are counted down to −12 eV, or −17 for Y 4d, Ge 4s, Ge 4p and Si 3p. A shell may have gaps between its marks, so its centre is a mean and needn't be a level. Weight in a distant band can pull a mark far out, and the centre too.", "Densities of states are of both spins, and are converged to about 5%, except beside narrow peaks and in dips. Those at the Fermi level are averaged over about 0.1 eV, so beside a steep edge they take in its tail.", "The rest of the states lies in shells that aren't named, such as most elements' outer s, or in no orbital, as between the atoms. Most metals' empty p shells aren't projected on, so their neighbours' counts and shares take in part of that weight.", "The d shell of Y is wide enough to take in part of the neighbours' states, so its weight in the filled states and at the Fermi level can be too high.", "These states are calculated without spin–orbit coupling, which would split Pt 5d."], "structure": {"cell": {"a": 4.226, "c": 9.751}, "sites": [["Y", "2g", 0, 0.5, 0.2537], ["Pt", "1a", 0, 0, 0], ["Pt", "2g", 0, 0.5, 0.6221], ["Ge", "1b", 0.5, 0.5, 0], ["Si", "1c", 0.5, 0.5, 0.5], ["Si", "1d", 0, 0, 0.5], ["Si", "2g", 0, 0.5, 0.8631]], "relaxed_in": "r²SCAN", "starting_structure": "a calculated one from the Alexandria database"}, "values": {"filled_shells": {"Y 4d": {"electrons_per_atom": 2.2, "centre_eV": -3.05, "lower_mark_eV": -8.6, "upper_mark_eV": -0.5}, "Pt 5d": {"electrons_per_atom": 8.9, "centre_eV": -4.77, "lower_mark_eV": -6.9, "upper_mark_eV": -2.5}, "Ge 4s": {"electrons_per_atom": 1.4, "centre_eV": -8.93, "lower_mark_eV": -12.5, "upper_mark_eV": -1.6}, "Ge 4p": {"electrons_per_atom": 2.7, "centre_eV": -5.07, "lower_mark_eV": -9.8, "upper_mark_eV": -1.5}, "Si 3p": {"electrons_per_atom": 2.8, "centre_eV": -4.49, "lower_mark_eV": -8.3, "upper_mark_eV": -1.1}}, "states_at_the_fermi_level_per_eV_per_atom": 0.28, "mean_states_per_eV_per_atom_in_ranges_from_the_fermi_level": {"−1.5 to 0 eV": 0.36, "−0.3 to 0 eV": 0.25, "0 to 0.3 eV": 0.26, "0 to 1.5 eV": 0.26}, "shares_at_the_fermi_level_percent": {"Si 3p": 31, "Y 4d": 29, "Pt 5d": 15, "Ge 4p": 4, "Ge 4s": 2, "the rest": 19}, "states_at_the_fermi_level_per_eV_per_atom_of_its_element": {"Y 4d": 0.4, "Pt 5d": 0.14, "Ge 4s": 0.061, "Ge 4p": 0.12, "Si 3p": 0.22}}, "ground_state": {"method": "r²SCAN", "program": "our DFT code", "energy_above_hull_meV_per_atom": 49, "magnetic_order": "none"}, "notes_on_the_results": {"notes": ["Within 1.5 eV of the Fermi level the density of states, per eV and atom and averaged over about 0.1 eV, is highest (0.48) at the lower end of that range. Within 1.5 eV of the Fermi level it is lowest (0.13) at +0.75 eV."]}, "run_times": {"this_property": ["Our DFT code, r²SCAN single point with density of states (10 atoms, 324 k-points, 1,792-point k-mesh for the density of states): 24 s on 16 vCPUs (AMD EPYC)."]}}